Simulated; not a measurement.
{"formula": "Ba2AsF7", "space_group": "C2/c", "property": "band gap under pressure", "method": {"name": "r²SCAN, from cells of slightly less and more volume with the shape and atoms relaxed, at 0 K", "program": "dft", "known_error": "In our tests of r²SCAN on nine mostly stiff crystals without moments, the gap's dE/d ln V was on average 1.0 eV from the measured one and its dE/dP 7 meV per GPa, though a soft crystal's error per GPa can be many times that."}, "notes": ["The remaining notes are on the crystal's structure and ground state.", "The gap of a halide in r²SCAN is typically 25 to 35% too narrow, by our tests."], "structure": {"cell": {"a": 13.875, "b": 7.133, "c": 8.829, "beta": 129.64}, "sites": [["Ba", "8f", 0.1944, 0.0449, 0.1006], ["As", "4e", 0, 0.3895, 0.25], ["F", "4e", 0, 0.1363, 0.25], ["F", "8f", 0.0886, 0.344, 0.1452], ["F", "8f", 0.1661, 0.3507, 0.5078], ["F", "8f", 0.1542, 0.1754, 0.7921]], "relaxed_in": "r²SCAN", "starting_structure": "a calculated one from the Alexandria database"}, "values": {"gap_slope_with_pressure_meV_per_GPa": 113, "gap_slope_with_log_volume_eV": -2.03, "least_direct_gap_slope_with_log_volume_eV": -1.76, "hydrostatic_bulk_modulus_GPa": 17.9}, "ground_state": {"method": "r²SCAN", "program": "dft", "energy_above_hull_meV_per_atom": 50, "band_gap_eV": 5.99, "magnetic_order": "none"}, "notes_on_the_results": {"notes": ["With 2% less and more volume (steps of 0.02 in ln V), and the shape and atoms relaxed, the pressure changes by +0.38 and −0.34 GPa, which is a bulk modulus of 17.9 GPa. Each 1% of volume changes a by 0.34%, b by 0.31% and c by 0.14%, and the angles too.", "The r²SCAN gap changes by +42 meV when squeezed and by −39 meV when stretched, so dE/d ln V is −2.03 eV and dE/dP is 113.1 meV per GPa.", "The least direct gap changes by +35 meV when squeezed and by −35 meV when stretched, so its dE/d ln V is −1.76 eV and its dE/dP is 98.2 meV per GPa."]}, "run_times": {"this_property": ["r²SCAN relaxation in a fixed cell, 7 runs (20 atoms, 135 k-points): from 17 s (4 steps) to 31 s (6 steps) on 16 vCPUs (AMD EPYC), summing to 2.6 min.", "r²SCAN single point with band energies, 3 runs (20 atoms, 36 k-points, bands at 53 k-points): 9 to 10 s each on 16 vCPUs (AMD EPYC), summing to 28 s.", "Together these used 50 vCPU-minutes."]}}